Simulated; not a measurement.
{"title": "A matched pair for the selective deposition of HfO₂: Hf(MeCp)₂Me₂, with Hacac as the inhibitor, on W(110) and on Si₃N₄", "precursor": "Hf(MeCp)₂Me₂ [dimethylbis(methylcyclopentadienyl)hafnium]", "inhibitor": "Hacac [acetylacetone (enol)]", "co-reactant": "H₂O [water]", "series": ["Selective deposition: each precursor, after Hacac [acetylacetone (enol)], on two surfaces. The first is bare W(110), and the second is amorphous Si₃N₄ with 4.3 NH₂ and 4.3 NH per nm²", "Selective deposition: Hf(MeCp)₂Me₂ [dimethylbis(methylcyclopentadienyl)hafnium], after each inhibitor, on two surfaces. The first is bare W(110), and the second is amorphous Si₃N₄ with 4.3 NH₂ and 4.3 NH per nm²"], "method": "Plane-wave PAW DFT, on periodic slabs. Learned potentials quenched any glass and proposed the poses and paths, and r²SCAN+rVV10 refined the lowest, so it gives the structures, bond lengths and charges. The other functionals' energies are single points on those structures, with hybrids only where the slab has a gap. A lower pose or path may exist, and only a few sorts of first reaction were searched. On a layer those were up to three sorts at what is left of the surface, and one attack on the inhibitor.", "known_errors": "Such calculations failed our test of whether they predict a measured selectivity. A kinetic rule, which we fixed beforehand, turned their energies into a call of growth on one surface, on the other, or with no selectivity. It was right for 22 of 50 published cases (44%), where always saying “no selectivity” is right for 25. Of the 25 selective cases it got 6 and had 3 backwards, and it called 9 of the other 25 selective. Where all the functionals agreed it was right for 19 of 38. On 24 further cases it got 11, as does that same guess. This tests the slabs, the energies and that rule together, and says nothing of any one energy's accuracy. The simpler comparisons of rates that are given here weren't tested themselves, and neither they nor the methods' agreement should be read as a forecast of whether or where a film grows. Each surface is one small, ideal patch, which is taken to stay as it is. A rate is that of the most reactive site that was found, however scarce, so a face with few such sites can seem as reactive as one with many. Steps, grain boundaries, dirt, later reactions, the precursor's decomposition in the gas and the growth of nuclei are left out, so a ratio of first steps' rates isn't a film's selectivity. This method's transition states missed our check against measurements: r²SCAN+rVV10 put 18 of 19, mostly of small molecules on silicon and metals, lower against the gas than experiments do, and was off by 0.38 eV on average (76% of their mean size, or 3.7 decades in a rate at 250 °C), and rev-vdW-DF2 by 0.30 eV (59%). A second check judged r²SCAN+rVV10's mean errors by pass marks that we fixed beforehand. Its measurements are mostly of small molecules, and its desorptions mostly of weakly bound ones, near 200 K. The 55 free-energy barriers to desorption from metals were 22% off, mostly too high, which passes, but is no better than guessing one value for all (rev-vdW-DF2 was 30% off, mostly too low, and misses). Without Au and Ag r²SCAN+rVV10's error is 32%, which would miss. The 31 on bare oxides and graphite were 18% off, which passes (rev-vdW-DF2 was 29% off, and misses). The 20 prefactors of desorption were 1.5 decades off, mostly too high, which only just passes, but is no better than guessing one value for all. The 16 free-energy barriers to a first reaction on metals were 26% off, mostly too low, which misses (rev-vdW-DF2 was 26% off, mostly too low, and misses). The 14 free-energy barriers to a layer's decomposition on metals were 51% off, mostly too high, which misses, and is no better than guessing one value for all (rev-vdW-DF2 was 50% off, and misses). The worst was four times too high, in a perfect layer that left its fragments no free site, and 3 more layers gave no value. The 10 chances that a precursor reacts at a collision were 4.2 decades off, too high in 8, which misses, and is no better than guessing one value for all (rev-vdW-DF2 was 4.0 decades off, too high in 8, and misses). About half of those references are our estimates from the dose that saturates a face, whereas the calculation is for its best site. The 12 chances that H₂ or CH₄ reacts at a collision with a metal were 1.6 decades off, too high in 12, which passes (rev-vdW-DF2 was 1.0 decades off, too high in 10, and passes). The 43 full layers' densities were 27% off, which misses. On metals the outcome was right for 42 of 43 molecules that react on heating, and 18 of 27 that leave whole, which misses. Another 5 of its slowest cases hadn't ended. No rate was checked for a precursor of Mo, Ru or Hf, on a native oxide, or for any precursor on a layer. The Si₃N₄ slab isn't in its lowest form. The values here count from the slab as it was prepared, unless they say otherwise.", "definitions": "Energies are electronic ones, in eV, with no zero-point term. A binding energy, a top and a reaction energy count from the surface and the molecule apart, and are negative where they lie lower. A reaction's top is its highest saddle, or what stands in for one, and its products may lie higher still. Its barrier is that top above the whole molecule's bound state, as it's given. No barrier was searched between that state and the gas or a path's start, so the desorption barrier is taken as the binding's size. A reaction's values are those of the site where its path was followed, and its product may lie lower at another. A table of the fastest reaction's rates takes each method's own fastest at each temperature. But on a layer each reaction's way in from the gas was followed too, and gives the top where it's the harder step. A layer's loss counts from the intact layer, with any co-reactant apart. It's that of one of the better-held molecules, so a weaker one may go sooner, and the last ones later. A method that has no value for it is given r²SCAN+rVV10's in the fates. Those and the uptakes are a freshly dosed layer's, before any co-reactant. A star marks what is bound to the surface, and ·H a molecule or ligand that has taken up a hydrogen.", "rates": {"about": "Rates are by transition-state theory, from each named method's energies on r²SCAN+rVV10's structures, with a value for each temperature. The spread is the range of the methods' logarithms. rev-vdW-DF2 and optB88-vdW are close kin, so their agreement shows little. Gases are ideal, with their translation, rigid rotation, symmetry number and spin. Calculated vibrations are r²SCAN+rVV10's harmonic ones, of the whole molecule and of the surface's light atoms that it engages. A small imaginary one counts as real, and any under 50 cm⁻¹ is raised to that. Estimated vibrations come from a rule of ours, which turns a gas's rigid motions into soft vibrations and is fitted to calculated ones, so their prefactors are only typical ones. On 919 calculated states, most of them outside that fit, it misses the free energy's thermal part by 12% on average (about 13-fold in a rate at 280 °C), and by far more with bulky ligands, so it's shifted to match a like calculated state where there is one. For a bulky precursor that is bonded or reacting on an insulator's layer, that shift instead comes from fits of ours to how tightly its structure is held, made on about 4,000 calculated states. With each face left out in turn, they miss those states' thermal part by 5% on average (about threefold in a rate at 250 °C). They're less sure in the most crowded states, and at a top that is no saddle. On a conductor's layer the same fits are used, and are less sure, since they were made on insulators. They're corrected there by half of their mean miss on the clean face, for that precursor or else for others. Every site is taken to cover 0.2 nm², to match the calculated one, to ignore its neighbours and to trap each molecule that strikes it while it's empty. Desorption follows from that by detailed balance. “At once” marks a constant over kT/h, about 10¹³ s⁻¹, where this theory fails and no spread is given. A reaction's rate is how fast an unreacted site is converted for good, if that were its only reaction. A product can fall back until its by-product leaves, or until a further step uses it up, which is assumed to take a second. Only the time that a site spends unreacted is counted, so a rate can exceed that step's. A layer's group that leaves as a molecule counts as lost only once it's in the gas. An H atom that splits off an arriving molecule on a metal is assumed not to return. The rate includes the wait for a molecule, so it can't exceed the collisions, and methods that all reach that limit may still differ on the barrier. Tunnelling, other conformers and a weakly bound molecule's free gliding are left out, so the spread isn't the whole error. These are single steps on an ideal face, and not rates of growth.", "celsius": [150, 250, 350], "pressures_Pa": {"precursor": 10, "inhibitor": 100, "co-reactant": 100}}, "surfaces": {"W(110)": {"is": "bare W(110)", "work_function_eV": {"r²SCAN+rVV10": 4.99}}, "Si₃N₄": {"is": "amorphous Si₃N₄ with 4.3 NH₂ and 4.3 NH per nm²", "note": "This is one patch of 1.2 nm² of one glass, whose sites differ from each other and from other patches'. Its top has tetrahedra that share an edge, which may be unusually reactive.", "slab's_band_edges_from_the_vacuum_eV": {"r²SCAN+rVV10": {"highest_filled": -4.53, "lowest_empty": -0.76}, "HSE06-D3(BJ)": {"highest_filled": -5.15, "lowest_empty": -0.75}}}}, "precursor_on_the_clean_surfaces": {"Si₃N₄": {"cell": "2.33 nm², 210 atoms before the gas, 1×1 k-points and 510 eV", "whole_molecule": {"held_by": "no bond or hydrogen bond, going by distances", "shortest_distances_Å": {"its C to the face's H": 2.36}, "bader_charge_of_the_bound_molecule_e": 0.0, "binding_energy_eV": {"r²SCAN+rVV10": -0.89, "rev-vdW-DF2": -0.75, "optB88-vdW": -1.0, "HSE06-D3(BJ)": -1.01, "ωB97M-V": -0.97, "spread": "0.26 eV (29%)"}, "vibrations": "calculated", "desorption": {"log10_prefactor_per_second_at_250_C": 17.9, "log10_rate_constant_per_second": {"r²SCAN+rVV10": [8.5, 10.3, 11.5], "rev-vdW-DF2": [10.2, 11.7, 12.7], "optB88-vdW": [7.2, 9.3, 10.6], "HSE06-D3(BJ)": [7.2, 9.2, 10.6], "ωB97M-V": [7.6, 9.6, 10.9], "spread": [3.0, 2.5, 2.1]}}}, "fastest_reaction_by_r²SCAN+rVV10_at_250_C": {"equation": "N–H* + Hf(MeCp)₂Me₂ → N–Hf(MeCp)₂Me* + CH₄", "sort": "exchange of its Me with the face's N–H", "lengths_at_its_top_Å": {"N–H, parting": 1.32, "Hf–C, parting": 2.58, "H–C, forming": 1.35, "Hf–N, forming": 2.34}, "reaction_energy_with_the_by_product_in_the_gas_eV": {"r²SCAN+rVV10": -2.01, "rev-vdW-DF2": -1.93, "optB88-vdW": -2.21, "HSE06-D3(BJ)": -2.21, "ωB97M-V": -2.13, "spread": "0.28 eV (14%)"}, "desorption_barrier_of_the_by_product_eV": {"r²SCAN+rVV10": 0.21, "rev-vdW-DF2": 0.18, "optB88-vdW": 0.24, "HSE06-D3(BJ)": 0.22, "ωB97M-V": 0.22, "spread": "0.06 eV (29%)"}, "vibrations": "calculated", "log10_prefactor_per_second_at_250_C": 10.8}, "log10_rate_of_the_fastest_reaction_per_site_per_second": {"r²SCAN+rVV10": [-5.0, -4.6, -4.4], "rev-vdW-DF2": [-6.4, -5.8, -5.3], "optB88-vdW": [-3.7, -3.6, -3.5], "HSE06-D3(BJ)": [-3.3, -3.3, -3.3], "ωB97M-V": [-5.9, -5.4, -5.1], "spread": [3.1, 2.5, 2.0]}, "other_reactions": [{"equation": "N–H* + Hf(MeCp)₂Me₂ → N–Hf(MeCp)Me₂* + MeCpH", "r²SCAN+rVV10": {"reaction_energy_with_the_by_product_in_the_gas_eV": 0.38}}]}}, "inhibitor_on_the_clean_surfaces": {"W(110)": {"cell": "1.13 nm², 64 atoms before the gas, 3×3 k-points and 540 eV", "whole_molecule": {"held_by": "2 bonds between its O and the face's W and 6 bonds between its C and the face's W", "shortest_distances_Å": {"its O to the face's W": 2.01, "its C to the face's W": 2.2}, "its_most_stretched_bond": "C–O, by 11%", "bader_charge_of_the_bound_molecule_e": -1.36, "binding_energy_eV": {"r²SCAN+rVV10": -3.12, "rev-vdW-DF2": -2.61, "optB88-vdW": -2.42, "spread": "0.70 eV (22%)"}, "vibrations": "calculated", "desorption": {"log10_prefactor_per_second_at_250_C": 20.7, "log10_rate_constant_per_second": {"r²SCAN+rVV10": [-16.9, -9.7, -4.8], "rev-vdW-DF2": [-10.7, -4.7, -0.6], "optB88-vdW": [-8.5, -2.9, 0.9], "spread": [8.4, 6.8, 5.7]}}}, "fastest_reaction_by_r²SCAN+rVV10_at_250_C": {"equation": "Hacac → C₅H₇O₂* + H*, by C–H scission", "doubts": ["Some of these results are doubtful; see the notes after them."], "sort": "scission of one of its C–H bonds", "lengths_at_its_top_Å": {"C–H, parting": 1.46}, "bader_charge_of_the_gas's_atoms_at_its_end_e": -1.91, "barrier_eV": {"rev-vdW-DF2": 0.18, "optB88-vdW": 0.21}, "vibrations": "calculated", "log10_prefactor_per_second_at_250_C": 13.2, "notes_on_the_results": {"doubts": ["Its reaction energy is that of a lower form of the product, to which no way was calculated."]}}, "log10_rate_of_the_fastest_reaction_per_site_per_second": {"r²SCAN+rVV10": [5.4, 5.4, 5.3], "rev-vdW-DF2": [5.4, 5.4, 5.3], "optB88-vdW": [5.4, 5.4, 5.3], "spread": [0.0, 0.0, 0.0]}, "other_reactions": [{"equation": "Hacac → acac* + H*, by O–H scission"}]}, "Si₃N₄": {"cell": "1.16 nm², 105 atoms before the gas, 1×1 k-points and 540 eV", "whole_molecule": {"held_by": "2 hydrogen bonds between its O and the face's H", "shortest_distances_Å": {"its O to the face's H": 2.11}, "bader_charge_of_the_bound_molecule_e": 0.0, "binding_energy_eV": {"r²SCAN+rVV10": -0.72, "rev-vdW-DF2": -0.67, "optB88-vdW": -0.85, "HSE06-D3(BJ)": -0.76, "ωB97M-V": -0.76, "spread": "0.18 eV (25%)"}, "vibrations": "calculated", "desorption": {"log10_prefactor_per_second_at_250_C": 17.4, "log10_rate_constant_per_second": {"r²SCAN+rVV10": [10.2, 11.6, 12.5], "rev-vdW-DF2": [10.8, 12.0, 12.9], "optB88-vdW": [8.6, 10.3, 11.4], "HSE06-D3(BJ)": [9.7, 11.2, 12.2], "ωB97M-V": [9.6, 11.1, 12.1], "spread": [2.2, 1.7, 1.5]}}}, "fastest_reaction_by_r²SCAN+rVV10_at_250_C": {"equation": "NH₂* + Hacac → acac* + NH₃ (one of its paths)", "doubts": ["Its top is the highest structure on the lowest way through all that DFT's search calculated, and may be no true saddle.", "Some of these results are doubtful; see the notes after them."], "sort": "condensation of its O–H with the face's N–H group", "lengths_at_its_top_Å": {"O–H, parting": 1.83, "H–N, forming": 1.02, "Si–O, forming": 1.73}, "barrier_eV": {"r²SCAN+rVV10": 1.0, "rev-vdW-DF2": 1.08, "optB88-vdW": 1.03, "HSE06-D3(BJ)": 1.06, "ωB97M-V": 0.92, "spread": "0.16 eV (16%)"}, "reaction_energy_with_the_by_product_in_the_gas_eV": {"r²SCAN+rVV10": -0.43, "rev-vdW-DF2": -0.37, "optB88-vdW": -0.56, "HSE06-D3(BJ)": -0.5, "ωB97M-V": -0.58, "spread": "0.21 eV (49%)"}, "vibrations": "calculated", "log10_prefactor_per_second_at_250_C": 11.9, "notes_on_the_results": {"doubts": ["An approximate top stands in for its transition state, so its rate is rough."]}}, "log10_rate_of_the_fastest_reaction_per_site_per_second": {"r²SCAN+rVV10": [-5.2, -4.3, -3.7], "rev-vdW-DF2": [-6.7, -5.5, -4.7], "optB88-vdW": [-4.1, -3.4, -2.9], "HSE06-D3(BJ)": [-5.5, -4.5, -3.8], "ωB97M-V": [-3.7, -3.1, -2.6], "spread": [3.0, 2.4, 2.1]}, "other_reactions": [{"equation": "Hacac → acac* + H*, by O–H scission, opening one of the face's Si–N bonds", "notes_on_the_results": {"doubts": ["At 250 °C its product mostly falls back."]}}, {"equation": "NH₂* + Hacac → acac* + NH₃ (one of its paths)", "r²SCAN+rVV10": {"reaction_energy_with_the_by_product_in_the_gas_eV": -0.04, "the_same_with_the_product_settled_to_a_lower_form_which_the_rates_do_not_use_eV": -0.2}}]}}, "inhibitor_layers": {"W(110)": {"form": "a layer of C₅H₇O₂ from Hacac, held by C–W and O–W bonds (Hacac → C₅H₇O₂* + ½ H₂)", "molecules_in_the_cell": 4, "molecules_per_nm2": 2.7, "height_Å": 4.1, "bonds_to_the_face": {"C–W": {"for_each_molecule": 4.0, "mean_Å": 2.34}, "O–W": {"for_each_molecule": 4.5, "mean_Å": 2.16}}, "share_of_the_face_hidden_from_above": 0.91, "widest_opening_from_above_Å": 1.3, "widest_opening_with_one_missing_Å": 5.1, "energy_of_adding_the_first_eV": {"r²SCAN+rVV10": -3.42, "rev-vdW-DF2": -3.03, "optB88-vdW": -3.04, "spread": "0.39 eV (11%)"}, "loss_by_H₂O": {"equation": "C₅H₇O₂* + H₂O → Hacac + OH*", "doubts": ["Some of these results are doubtful; see the notes after them."], "top_eV": {"r²SCAN+rVV10": 0.13, "rev-vdW-DF2": 0.26, "optB88-vdW": 0.24, "spread": "0.13 eV (100%)"}, "note": "In r²SCAN+rVV10 its top is crossed far faster than this, and the rate is set by the escape of what leaves.", "reaction_energy_with_the_by_product_adsorbed_eV": {"r²SCAN+rVV10": 0.06, "rev-vdW-DF2": 0.15, "optB88-vdW": 0.13, "spread": "0.09 eV"}, "reaction_energy_with_the_by_product_in_the_gas_eV": {"r²SCAN+rVV10": 2.45, "rev-vdW-DF2": 2.14, "optB88-vdW": 2.11, "spread": "0.34 eV (14%)"}, "the_same_with_the_product_settled_to_a_lower_form_which_the_rates_do_not_use_eV": {"r²SCAN+rVV10": 1.88, "rev-vdW-DF2": 1.63, "optB88-vdW": 1.62, "spread": "0.26 eV (14%)"}, "vibrations": "calculated", "notes_on_the_results": {"doubts": ["The layer is crowded, in that its weakest molecule gains 0.5 eV less than a lone one in r²SCAN+rVV10. Any one molecule's loss can relieve that, so a fast loss may only thin the layer."]}}}, "Si₃N₄": {"form": "a layer of C₅H₇O₂ from Hacac, held by O–Si bonds, in place of some of the face's NH₂ (Hacac + NH₂* → C₅H₇O₂* + NH₃)", "molecules_in_the_cell": 4, "molecules_per_nm2": 3.4, "height_Å": 4.0, "bonds_to_the_face": {"O–Si": {"for_each_molecule": 1.0, "mean_Å": 1.68}}, "hydrogen_bonds": {"the face's N–H to its O": {"for_each_molecule": 1.0, "mean_Å": 2.02}}, "share_of_the_face_hidden_from_above": 0.93, "widest_opening_from_above_Å": 1.2, "widest_opening_with_one_missing_Å": 3.9, "face's_protons_left_in_the_cell": {"N–H": 7}, "energy_of_adding_the_first_eV": {"r²SCAN+rVV10": -0.43, "rev-vdW-DF2": -0.37, "optB88-vdW": -0.56, "HSE06-D3(BJ)": -0.5, "ωB97M-V": -0.58, "spread": "0.21 eV (49%)"}, "notes_on_the_results": {"doubts": ["By r²SCAN+rVV10 this form wouldn't be taken up in 100 s at 100 Pa and then stay for a second, between 100 and 300 °C, so the layer may not form."]}}}, "precursor_on_a_full_layer": {"W(110)": {"cell": "1.48 nm², with 140 atoms in the slab and its layer, 2×2 k-points and a cutoff of 540 eV", "not_searched": ["The clean face's reaction Hf(MeCp)₂Me₂ → Hf(MeCp)₂Me* + Me* wasn't searched here."], "whole_molecule": {"held_by": "no bond or hydrogen bond, going by distances", "shortest_distances_Å": {"its H to an inhibitor's H": 2.02}, "height_of_its_Hf_above_the_undisturbed_layer's_highest_heavy_atom_Å": 3.7, "bader_charge_of_the_bound_molecule_e": 0.0, "binding_energy_eV": {"r²SCAN+rVV10": -0.7, "rev-vdW-DF2": -0.59, "optB88-vdW": -0.85, "spread": "0.26 eV (37%)"}, "vibrations": "estimated", "desorption": {"log10_prefactor_per_second_at_250_C": 18.4, "log10_rate_constant_per_second": {"r²SCAN+rVV10": [11.4, 12.7, "at once"], "rev-vdW-DF2": [12.7, "at once", "at once"], "optB88-vdW": [9.6, 11.3, 12.4], "spread": [3.1, null, null]}}}, "fastest_reaction_by_r²SCAN+rVV10_at_250_C": {"equation": "Hf(MeCp)₂Me₂ → C₁₄H₁₉Hf* + H*, by C–H scission", "doubts": ["Some of these results are doubtful; see the notes after them."], "sort": "scission of one of its C–H bonds", "lengths_at_its_top_Å": {"C–H, parting": 1.85}, "barrier_eV": {"r²SCAN+rVV10": 2.19, "rev-vdW-DF2": 2.18, "optB88-vdW": 2.24, "spread": "0.06 eV (3%)"}, "reaction_energy_eV": {"r²SCAN+rVV10": 0.31, "rev-vdW-DF2": 0.56, "optB88-vdW": 0.34, "spread": "0.25 eV (81%)"}, "vibrations": "estimated", "log10_prefactor_per_second_at_250_C": 12.2, "notes_on_the_results": {"doubts": ["Its product has a HfC₁₄H₁₉ with no bond to the face or the layer. Whether that would stay wasn't calculated."]}}, "log10_rate_of_the_fastest_reaction_per_site_per_second": {"r²SCAN+rVV10": [-18.2, -15.2, -13.1], "rev-vdW-DF2": [-19.5, -16.3, -14.0], "optB88-vdW": [-17.1, -14.3, -12.3], "spread": [2.4, 2.0, 1.7]}, "other_reactions": [{"equation": "[C₅H₇O₂]* + Hf(MeCp)₂Me₂ → Me* + [C₅H₇O₂]Hf(MeCp)₂Me*, where the inhibitor's group is in square brackets", "doubts": ["Its way in between the inhibitors wasn't followed all the way from the gas, and may have a higher point.", "Some of these results are doubtful; see the notes after them."], "r²SCAN+rVV10": {"reaction_energy_eV": 0.3}, "notes_on_the_results": {"doubts": ["Its saddle wasn't followed down to the reactants and the products."]}}]}, "Si₃N₄": "It isn't given here, since this layer isn't shown to stay at any of these temperatures, by any of the methods."}, "precursor_on_a_layer_with_one_molecule_missing": {"W(110)": {"cell": "1.48 nm², with 126 atoms in the slab and its layer, 2×2 k-points and a cutoff of 540 eV", "not_searched": ["No further reaction was searched, since in the learned potential the precursor reacts freely with the face itself."], "whole_molecule": {"held_by": "bonding of its C to the face's W", "shortest_distances_Å": {"its C to the face's W": 2.26}, "height_of_its_Hf_above_the_undisturbed_layer's_highest_heavy_atom_Å": 1.1, "bader_charge_of_the_bound_molecule_e": -1.06, "binding_energy_eV": {"r²SCAN+rVV10": -1.54, "rev-vdW-DF2": -1.23, "optB88-vdW": -1.22, "spread": "0.32 eV (21%)"}, "vibrations": "estimated", "desorption": {"log10_prefactor_per_second_at_250_C": 20.2, "log10_rate_constant_per_second": {"r²SCAN+rVV10": [1.8, 5.3, 7.7], "rev-vdW-DF2": [5.5, 8.3, 10.2], "optB88-vdW": [5.7, 8.5, 10.3], "spread": [3.9, 3.2, 2.6]}}}, "fastest_reaction_by_r²SCAN+rVV10_at_250_C": {"equation": "Hf(MeCp)₂Me₂ → C₁₄H₁₉Hf* + H*, by C–H scission", "doubts": ["Some of these results are doubtful; see the notes after them."], "sort": "scission of one of its C–H bonds", "lengths_at_its_top_Å": {"C–H, parting": 1.41}, "barrier_eV": {"r²SCAN+rVV10": 0.97, "rev-vdW-DF2": 0.86, "optB88-vdW": 0.8, "spread": "0.17 eV (18%)"}, "top_eV": {"r²SCAN+rVV10": -0.58, "rev-vdW-DF2": -0.37, "optB88-vdW": -0.41, "spread": "0.21 eV (36%)"}, "reaction_energy_eV": {"r²SCAN+rVV10": -1.74, "rev-vdW-DF2": -1.43, "optB88-vdW": -1.51, "spread": "0.31 eV (18%)"}, "vibrations": "estimated", "log10_prefactor_per_second_at_250_C": 13.6, "notes_on_the_results": {"doubts": ["By r²SCAN+rVV10 at 250 °C its H could return within a second, so its rate holds only if that H is carried off."]}}, "log10_rate_of_the_fastest_reaction_per_site_per_second": {"r²SCAN+rVV10": [3.5, 3.9, 3.1], "rev-vdW-DF2": [3.4, 2.3, 1.5], "optB88-vdW": [3.8, 2.7, 1.8], "spread": [0.4, 1.6, 1.6]}}, "Si₃N₄": "It isn't given here, since this layer isn't shown to stay at any of these temperatures, by any of the methods."}, "comparison": {"about": "These are calculated steps on ideal slabs, and no forecast of whether or where a film grows, even where the methods agree. A rule that we built on such steps called 22 of 50 published cases of selective deposition rightly (44%), where always saying “no selectivity” gets 25. What follows comes from the same states as the rates above. The precursor's uptake is how often an empty site gains it for at least a second. Where the bound molecule stays that long, every collision is assumed to count, less any that a calculated saddle before that state turns back. Otherwise it's the collisions times the chance of its likeliest reaction that leaves its central atom there. It has a range where a product can fall back or carry that atom off, or where the whole molecule, if it ignored its neighbours, would fill most sites but leaves within a second, as the further step that uses that state up takes a second or no time. Where r²SCAN+rVV10 has a by-product leave within that second, its calculated exit is the further step, and gives no range. By our own criterion the inhibitor stays where a lone molecule takes the layer's form within 100 s at 100 Pa, and then can't return to the gas within a second. A form that loses an H to a metal, or an acidic one to a bare metallic nitride's N or a metal's adsorbed O (whose hop to the metal is assumed), stays instead unless it's over 0.2 eV uphill in free energy, with that H adsorbed or gone as H₂ at 0.1 Pa, and always where we lack the H's energy. The layer is then taken to be complete, unless heat removes one of its molecules, or takes one over the top of a scission on a metal (other than a β hydrogen's), within a second, which may only thin it, and the precursor then has no rate. Nor has it where a form that wouldn't last crosses such a top, or loses one of two fragments other than H, sooner than it returns to the gas. Otherwise, where no form stays the surface is taken to be clean, though a few molecules may still break there, and where only another form does, whose layer wasn't calculated, the precursor has no rate. A layer is full by our own cut-off on what a further molecule gains, and a missing molecule's site is as it was before the inhibitor came. Further bonds, cross-links and reactions of a molecule's leftover ligands are left out, and only a few sorts of loss were searched. A form that has given off a by-product is assumed not to return, though on a hydroxylated oxide it might, by taking a neighbouring OH's proton.", "the_inhibitor's_fate": {"W(110)": {"note": "These leave out its decomposition, which has no calculated rate.", "r²SCAN+rVV10": ["stays unless it decomposes", "stays unless it decomposes", "stays unless it decomposes"], "rev-vdW-DF2": ["stays unless it decomposes", "stays unless it decomposes", "stays unless it decomposes"], "optB88-vdW": ["stays unless it decomposes", "stays unless it decomposes", "stays unless it decomposes"]}, "Si₃N₄": {"r²SCAN+rVV10": ["reacts too slowly to stay", "reacts too slowly to stay", "reacts too slowly to stay"], "rev-vdW-DF2": ["reacts too slowly to stay", "reacts too slowly to stay", "reacts too slowly to stay"], "optB88-vdW": ["reacts too slowly to stay", "reacts too slowly to stay", "reacts too slowly to stay"], "HSE06-D3(BJ)": ["reacts too slowly to stay", "reacts too slowly to stay", "reacts too slowly to stay"], "ωB97M-V": ["reacts too slowly to stay", "reacts too slowly to stay", "reacts too slowly to stay"]}}, "log10_of_the_precursor's_uptake_on_W(110)_over_that_on_Si₃N₄": {"without the inhibitor": {"r²SCAN+rVV10": [9.1, 8.7, 8.4], "rev-vdW-DF2": [10.5, 9.8, 9.4], "optB88-vdW": [7.8, 7.7, 7.6], "spread": [2.7, 2.1, 1.8]}}, "at_250_C": {"the inhibitor": "By r²SCAN+rVV10, on W(110) the inhibitor stays unless it decomposes, and on Si₃N₄ it reacts too slowly to stay. On W(110) the layer's form comes from scission of its O–H bond, but a lone molecule mostly reacts by scission of one of its C–H bonds, from which no way to that form was calculated. On W(110) no rate is given for the layer's loss by heat. On Si₃N₄ the inhibitor would react in about 10^4.3 s, so a longer dose or a slightly lower barrier would leave some of it. On Si₃N₄ the inhibitor's own barrier is rough, as its top is no saddle.", "without the inhibitor": "By r²SCAN+rVV10, on W(110) the precursor binds by 2.8 eV and stays, and is assumed to be taken up at every collision, which is an upper limit, as any barrier on its way in is left out. On W(110) its bound state already has a bond far longer than in the gas, and so is partly reacted. On Si₃N₄ the precursor is taken up by reacting (N–H* + Hf(MeCp)₂Me₂ → N–Hf(MeCp)₂Me* + CH₄), at about 10^-5 s⁻¹. Its calculated uptake is at least tenfold faster on W(110) by all 3 methods."}}, "run_times": {"about": "Measured hours of all the calculations that this pair draws on, most of which other records share. A card is a GPU.", "programs": ["dft", "dft", "PET-MAD-S 1.6.0", "dft-python", "simple-dftd3 1.7"], "r²SCAN+rVV10": {"core_hours": 1701.25, "card_hours": 1.35}, "rev-vdW-DF2": {"core_hours": 137.2}, "optB88-vdW": {"core_hours": 151.06}, "HSE06-D3(BJ)": {"core_hours": 49.62, "card_hours": 0.1}, "ωB97M-V": {"core_hours": 196.48, "card_hours": 0.19}, "searches, and other runs": {"core_hours": 600.25, "card_hours": 0.31}}}